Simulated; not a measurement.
{"material": "CuAl₂ on AlN(000-1)", "family": "contacts to nitride semiconductors", "design": {"semiconductor": "AlN", "face": "(000-1)", "contact": "CuAl2"}, "name": "CuAl₂ on AlN(000-1)", "semiconductor": "AlN", "semiconductor_face": "(000-1)", "contact": "CuAl2", "contact_structure": "relaxed from COD 9012196", "contact_space_group": "I4/mcm", "spin": "none, so any magnetic order is left out", "terminating_element": null, "segregated_element": null, "method": "Periodic cells of alternating semiconductor and contact, each with two interfaces and its own orientation of the contact, which takes the strain. The learned potential PET-MAD chose each cell's endings and arrangement. Our DFT code then relaxed all but the semiconductor's middle in r²SCAN (PAW, 480 eV). A barrier joins r²SCAN's Fermi level to the bulk's HSE06 band edges through the electrostatic potential in that middle, with spin–orbit coupling in the valence edge. It is the named face's, and the interface energy is the mean of that face's and the opposite one's. The interface energy is against the bulk semiconductor and the strained contact, whose strain energy is the learned potential's, at the chemical potentials given, which are in the middle of any range that is left free, and against the pure element for any added atoms. That with no reservoir has each cell at the potentials that favour it least, of those that the two crystals allow. A relaxation has settled once its forces are under 0.12 eV/Å and the next step promises under 0.03 eV, or once they are under 0.35 eV/Å and two steps have gained under 0.03 eV.", "check_against_measurements": {"summary": "This method failed its comparison with measurements on such contacts. Against published electron barriers of 13 contacts on GaN and AlN, it was 1.16 eV off (root mean square), though studies of n-type and p-type layers differ by more than that among themselves. Within one study, the difference between two contacts was 1.00 eV off, which is worse than the 0.42 eV of predicting none. AlGaN₂, BN, most compounds and interface energies are unchecked. That comparison came before the search was made to favour stoichiometric faces, and a rerun of most of its cases was still worse than predicting none. The calculated gaps of GaN and AlN are 3.15 and 5.61 eV, against a measured 3.43 (Liu et al., MRS Proceedings) and 6.02 (Physical Review B 82, 075208, 2010). So these values are this method's, and aren't known to be a real contact's.", "properties": {}}, "notes": ["on this polar face the barrier is rough, as the potential's slope in the semiconductor's middle is followed in a straight line to the face", "every interface is clean and at 0 K; the search lets the outer 3 to 4 Å of each crystal mix, which for a reactive metal can take up most or all of the contact, as that may be only 11 Å thick", "the search is short and can miss the lowest arrangement, and the barriers have no image lowering or band bending", "the k-mesh is shifted to leave out the zone's centre, so states at a band's very edge aren't sampled; a negative barrier means that the Fermi level lies in the band, and its size is rough", "VASP supplied the band edges' small steps from the k-mesh to the true extrema, and the spin–orbit shift", "in choosing the cells, any more or less N than a stoichiometric face has was priced at whichever end of the semiconductor's range of chemical potentials favours it least", "the search could add or remove outer atoms, so the element that meets the contact needn't be the one that usually ends this face"], "electron_barrier_eV": 2.01, "hole_barrier_eV": 3.6, "hse06_band_gap_eV": 5.61, "interface_energy_J_per_m2": 1.48, "interface_energy_with_no_reservoir_J_per_m2": 1.53, "values_are": "means over the cells", "cells_without_a_result": 0, "barrier_standard_error_eV": 0.16, "barrier_standard_error_is": "from the 0.27 eV by which such a contact's cells usually scatter", "chemical_potentials_against_the_elements_eV": {"Al": -0.12, "N": -3.14, "Cu": -0.24}, "cells": [{"contact_face": "(110)", "contact_strains_percent": [-1.2, -3.1], "area_angstrom2": 58.5, "formula": "Al96Cu19N63", "electron_barrier_eV": 1.99, "hole_barrier_eV": 3.62, "interface_energy_J_per_m2": 1.46, "rough_electron_barrier_at_the_opposite_face_eV": 2.45, "k_mesh": [4, 4, 1], "largest_force_eV_per_angstrom": 0.054, "relaxation_settled": true, "thickest_mixed_layer_angstrom": 0.0, "contact_atoms": 52, "contact_atoms_over_3.6_angstrom_from_the_semiconductors": 34, "structure_from_the_learned_potential": {"lattice_angstrom": [[6.212, 5.38, 0.0], [-7.765, 2.69, 0.0], [-2.616, 0.748, 35.186]], "species": ["Al", "Al", "Al", "Al", "Al", "Al", "Al", "Al", "Al", "Cu", "Cu", "Cu", "Cu", "Cu", "Cu", "Cu", "Al", "Al", "Al", "Al", "Al", "Al", "Al", "Al", "Al", "N", "N", "N", "N", "N", "N", "N", "Al", "Al", "Al", "Al", "Al", "Al", "Al", "N", "N", "N", "N", "N", "N", "N", "Al", "Al", "Al", "Al", "Al", "Al", "Al", "N", "N", "N", "N", "N", "N", "N", "Al", "Al", "Al", "Al", "Al", "Al", "Al", "N", "N", "N", "N", "N", "N", "N", "Al", "Al", "Al", "Al", "Al", "Al", "Al", "N", "N", "N", "N", "N", "N", "N", "Al", "Al", "Al", "Al", "Al", "Al", "Al", "N", "N", "N", "N", "N", "N", "N", "Al", "Al", "Al", "Al", "Al", "Al", "Al", "N", "N", "N", "N", "N", "N", "N", "Al", "Al", "Al", "Al", "Al", "Al", "Al", "N", "N", "N", "N", "N", "N", "N", "Al", "Al", "Al", "Al", "Al", "Al", "Al", "N", "N", "N", "N", "N", "N", "N", "Al", "Al", "Al", "Al", "Al", "Al", "Al", "Cu", "Cu", "Cu", "Cu", "Cu", "Cu", "Al", "Al", "Al", "Al", "Al", "Al", "Al", "Al", "Al", "Al", "Al", "Al", "Cu", "Cu", "Cu", "Cu", "Cu", "Cu", "Al", "Al", "Al"], "cartesian_positions_angstrom": [[-0.523, 5.371, -14.923], [2.101, 4.456, -14.912], [-7.164, 2.689, -14.922], [-2.005, 0.889, -14.925], [-2.571, 3.57, -14.921], [-5.125, 4.451, -14.896], [0.062, 2.641, -13.646], [-3.117, 6.276, -13.481], [-4.583, 1.793, -13.476], [3.144, 5.371, -12.843], [0.808, 4.917, -12.743], [-0.716, 0.426, -12.723], [2.325, 3.115, -12.67], [-2.251, 2.229, -12.708], [-0.724, 6.716, -12.66], [-3.849, 4.021, -12.572], [-1.491, 4.436, -12.562], [-6.194, 3.599, -12.372], [3.113, 5.388, -10.323], [-0.004, 5.39, -10.292], [-4.606, 2.7, -10.235], [-3.124, 5.339, -10.239], [1.57, 2.743, -10.229], [-1.581, 8.04, -10.25], [-1.569, 2.676, -10.231], [1.559, 6.287, -9.708], [-6.212, 3.59, -9.721], [-0.006, 3.582, -9.683], [3.13, 3.608, -9.665], [-1.575, 6.259, -9.669], [-1.556, 0.887, -9.654], [-3.098, 3.578, -9.584], [1.555, 6.276, -7.758], [-6.213, 3.586, -7.745], [-0.005, 3.587, -7.745], [3.116, 3.598, -7.734], [-1.557, 6.27, -7.738], [-1.557, 0.894, -7.733], [-3.105, 3.586, -7.688], [1.556, 2.69, -7.199], [0.003, 5.379, -7.192], [-7.761, 2.688, -7.19], [3.1, 5.385, -7.175], [-4.67, 2.685, -7.18], [-1.545, 2.685, -7.166], [-3.107, 5.385, -7.16], [-4.664, 2.686, -5.26], [-3.106, 5.383, -5.251], [-1.548, 2.687, -5.254], [0.003, 5.38, -5.268], [0.002, -0.001, -5.265], [1.554, 2.69, -5.269], [3.103, 5.382, -5.261], [-6.214, 3.589, -4.692], [3.102, 3.587, -4.69], [-3.108, 3.583, -4.693], [-1.549, 6.276, -4.69], [-1.552, 0.892, -4.689], [0.004, 3.588, -4.691], [1.551, 6.276, -4.688], [-6.212, 3.586, -2.781], [3.106, 3.586, -2.781], [-3.106, 3.586, -2.781], [-1.553, 6.276, -2.781], [-1.553, 0.897, -2.781], [0.0, 3.586, -2.781], [1.553, 6.276, -2.781], [-4.659, 2.69, -2.193], [-3.106, 5.38, -2.193], [-1.553, 2.69, -2.193], [0.0, 5.38, -2.193], [0.0, 0.0, -2.193], [1.553, 2.69, -2.193], [3.106, 5.38, -2.193], [-4.659, 2.69, -0.294], [-3.106, 5.38, -0.294], [-1.553, 2.69, -0.294], [0.0, 5.38, -0.294], [0.0, 0.0, -0.294], [1.553, 2.69, -0.294], [3.106, 5.38, -0.294], [-6.212, 3.586, 0.294], [3.106, 3.586, 0.294], [-3.106, 3.586, 0.294], [-1.553, 6.276, 0.294], [-1.553, 0.897, 0.294], [0.0, 3.586, 0.294], [1.553, 6.276, 0.294], [-6.212, 3.586, 2.193], [3.106, 3.586, 2.193], [-3.106, 3.586, 2.193], [-1.553, 6.276, 2.193], [-1.553, 0.897, 2.193], [0.0, 3.586, 2.193], [1.553, 6.276, 2.193], [-4.659, 2.69, 2.781], [-3.106, 5.38, 2.781], [-1.553, 2.69, 2.781], [0.0, 5.38, 2.781], [0.0, 0.0, 2.781], [1.553, 2.69, 2.781], [3.106, 5.38, 2.781], [-4.657, 2.689, 4.673], [-3.106, 5.38, 4.669], [-1.551, 2.69, 4.668], [0.001, 5.379, 4.671], [0.001, 0.001, 4.678], [1.556, 2.69, 4.671], [3.106, 5.38, 4.67], [-6.207, 3.589, 5.283], [3.107, 3.587, 5.286], [-3.103, 3.586, 5.278], [-1.554, 6.271, 5.281], [-1.558, 0.899, 5.284], [0.001, 3.585, 5.28], [1.554, 6.273, 5.285], [-3.101, 3.585, 7.158], [0.0, 3.59, 7.16], [-1.56, 0.902, 7.166], [-1.559, 6.268, 7.163], [-6.205, 3.592, 7.166], [1.556, 6.271, 7.169], [3.105, 3.586, 7.169], [6.209, 5.379, 7.743], [-4.645, 2.686, 7.778], [0.0, 5.377, 7.789], [1.548, 2.703, 7.795], [-1.548, 2.699, 7.8], [-3.116, 5.368, 7.8], [3.107, 5.371, 7.81], [-0.004, -0.001, 9.597], [-4.633, 2.692, 9.648], [-0.007, 5.381, 9.664], [1.534, 2.704, 9.674], [-1.536, 2.708, 9.68], [-3.109, 5.35, 9.68], [3.11, 5.374, 9.692], [-6.202, 3.588, 10.179], [-1.575, 6.28, 10.224], [-1.541, 0.902, 10.251], [1.553, 6.28, 10.283], [3.103, 3.56, 10.339], [-3.097, 3.566, 10.347], [0.003, 3.614, 10.358], [-6.371, 3.38, 12.032], [-1.516, 6.542, 12.1], [-1.313, 0.961, 12.129], [1.357, 6.369, 12.157], [3.081, 3.42, 12.203], [-2.93, 3.378, 12.278], [-0.104, 3.727, 12.33], [-1.886, 4.996, 13.797], [1.273, 2.242, 13.77], [4.522, 4.586, 13.79], [-3.092, 1.296, 13.781], [-4.831, 3.01, 13.806], [1.851, 4.569, 13.848], [0.184, 6.221, 14.588], [-0.885, 1.596, 14.778], [-4.173, 5.201, 14.785], [3.155, 5.229, 15.925], [-1.567, 4.264, 16.109], [-6.218, 3.391, 15.88], [-3.553, 2.556, 15.946], [-2.042, 6.981, 15.974], [1.024, 3.466, 15.965], [-1.023, 1.631, 17.418], [0.502, 6.11, 17.297], [-4.13, 5.207, 17.406], [4.4, 4.771, 18.13], [-0.211, 3.879, 18.147], [-4.936, 2.944, 18.101], [-3.39, 1.15, 18.087], [-1.799, 5.681, 18.158], [1.317, 2.063, 18.107], [2.094, 4.298, 18.976], [-2.581, 3.403, 18.859], [-7.251, 2.542, 18.974]]}, "structure_relaxed_in_r2scan": {"lattice_angstrom": [[6.212, 5.38, 0.0], [-7.765, 2.69, 0.0], [-2.694, 0.798, 35.269]], "species": ["Al", "Al", "Al", "Al", "Al", "Al", "Al", "Al", "Al", "Cu", "Cu", "Cu", "Cu", "Cu", "Cu", "Cu", "Al", "Al", "Al", "Al", "Al", "Al", "Al", "Al", "Al", "N", "N", "N", "N", "N", "N", "N", "Al", "Al", "Al", "Al", "Al", "Al", "Al", "N", "N", "N", "N", "N", "N", "N", "Al", "Al", "Al", "Al", "Al", "Al", "Al", "N", "N", "N", "N", "N", "N", "N", "Al", "Al", "Al", "Al", "Al", "Al", "Al", "N", "N", "N", "N", "N", "N", "N", "Al", "Al", "Al", "Al", "Al", "Al", "Al", "N", "N", "N", "N", "N", "N", "N", "Al", "Al", "Al", "Al", "Al", "Al", "Al", "N", "N", "N", "N", "N", "N", "N", "Al", "Al", "Al", "Al", "Al", "Al", "Al", "N", "N", "N", "N", "N", "N", "N", "Al", "Al", "Al", "Al", "Al", "Al", "Al", "N", "N", "N", "N", "N", "N", "N", "Al", "Al", "Al", "Al", "Al", "Al", "Al", "N", "N", "N", "N", "N", "N", "N", "Al", "Al", "Al", "Al", "Al", "Al", "Al", "Cu", "Cu", "Cu", "Cu", "Cu", "Cu", "Al", "Al", "Al", "Al", "Al", "Al", "Al", "Al", "Al", "Al", "Al", "Al", "Cu", "Cu", "Cu", "Cu", "Cu", "Cu", "Al", "Al", "Al"], "cartesian_positions_angstrom": [[-0.483, 5.335, -14.977], [2.129, 4.446, -14.943], [-7.144, 2.654, -14.995], [-1.999, 0.839, -14.95], [-2.538, 3.553, -14.946], [-5.118, 4.429, -14.96], [0.067, 2.631, -13.706], [-3.096, 6.254, -13.537], [-4.553, 1.758, -13.522], [3.165, 5.342, -12.817], [0.828, 4.899, -12.74], [-0.678, 0.403, -12.776], [2.311, 3.074, -12.736], [-2.214, 2.214, -12.726], [-0.69, 6.697, -12.744], [-3.835, 4.006, -12.586], [-1.476, 4.438, -12.533], [-6.171, 3.557, -12.343], [3.109, 5.396, -10.347], [-0.004, 5.395, -10.322], [-4.604, 2.715, -10.253], [-3.134, 5.333, -10.266], [1.574, 2.756, -10.296], [-1.594, 8.049, -10.291], [-1.573, 2.667, -10.273], [1.555, 6.297, -9.699], [-6.217, 3.599, -9.717], [-0.005, 3.582, -9.684], [3.128, 3.611, -9.663], [-1.581, 6.264, -9.678], [-1.561, 0.888, -9.642], [-3.092, 3.579, -9.581], [1.552, 6.28, -7.784], [-6.217, 3.591, -7.779], [-0.005, 3.585, -7.777], [3.112, 3.599, -7.763], [-1.56, 6.273, -7.771], [-1.559, 0.895, -7.754], [-3.103, 3.588, -7.71], [1.554, 2.692, -7.186], [-0.001, 5.38, -7.187], [-7.762, 2.689, -7.179], [3.096, 5.386, -7.165], [-4.673, 2.689, -7.172], [-1.545, 2.687, -7.154], [-3.108, 5.389, -7.154], [-4.667, 2.689, -5.271], [-3.107, 5.386, -5.262], [-1.548, 2.688, -5.262], [0.0, 5.381, -5.281], [0.002, -0.0, -5.276], [1.552, 2.691, -5.279], [3.101, 5.382, -5.269], [-6.215, 3.59, -4.68], [3.102, 3.588, -4.679], [-3.108, 3.586, -4.682], [-1.55, 6.278, -4.68], [-1.553, 0.894, -4.679], [0.003, 3.59, -4.68], [1.549, 6.278, -4.679], [-6.212, 3.586, -2.781], [3.106, 3.586, -2.781], [-3.106, 3.586, -2.781], [-1.553, 6.276, -2.781], [-1.553, 0.897, -2.781], [0.0, 3.586, -2.781], [1.553, 6.276, -2.781], [-4.659, 2.69, -2.193], [-3.106, 5.38, -2.193], [-1.553, 2.69, -2.193], [0.0, 5.38, -2.193], [0.0, 0.0, -2.193], [1.553, 2.69, -2.193], [3.106, 5.38, -2.193], [-4.659, 2.69, -0.294], [-3.106, 5.38, -0.294], [-1.553, 2.69, -0.294], [0.0, 5.38, -0.294], [0.0, 0.0, -0.294], [1.553, 2.69, -0.294], [3.106, 5.38, -0.294], [-6.212, 3.586, 0.294], [3.106, 3.586, 0.294], [-3.106, 3.586, 0.294], [-1.553, 6.276, 0.294], [-1.553, 0.897, 0.294], [0.0, 3.586, 0.294], [1.553, 6.276, 0.294], [-6.212, 3.586, 2.193], [3.106, 3.586, 2.193], [-3.106, 3.586, 2.193], [-1.553, 6.276, 2.193], [-1.553, 0.897, 2.193], [0.0, 3.586, 2.193], [1.553, 6.276, 2.193], [-4.659, 2.69, 2.781], [-3.106, 5.38, 2.781], [-1.553, 2.69, 2.781], [0.0, 5.38, 2.781], [0.0, 0.0, 2.781], [1.553, 2.69, 2.781], [3.106, 5.38, 2.781], [-4.656, 2.688, 4.682], [-3.103, 5.379, 4.677], [-1.55, 2.688, 4.676], [0.002, 5.378, 4.68], [0.002, 0.001, 4.688], [1.558, 2.689, 4.679], [3.109, 5.379, 4.677], [-6.205, 3.588, 5.274], [3.111, 3.588, 5.273], [-3.1, 3.586, 5.265], [-1.552, 6.272, 5.271], [-1.557, 0.898, 5.276], [0.003, 3.584, 5.268], [1.558, 6.271, 5.274], [-3.094, 3.583, 7.158], [0.006, 3.589, 7.163], [-1.558, 0.899, 7.177], [-1.555, 6.269, 7.171], [-6.199, 3.59, 7.178], [1.566, 6.265, 7.175], [3.111, 3.586, 7.172], [6.212, 5.38, 7.722], [-4.635, 2.681, 7.747], [0.006, 5.379, 7.757], [1.556, 2.705, 7.765], [-1.542, 2.698, 7.771], [-3.113, 5.365, 7.772], [3.113, 5.366, 7.802], [-0.001, 0.003, 9.602], [-4.621, 2.688, 9.638], [-0.002, 5.383, 9.654], [1.544, 2.711, 9.667], [-1.533, 2.706, 9.678], [-3.105, 5.344, 9.676], [3.122, 5.365, 9.723], [-6.188, 3.591, 10.118], [-1.572, 6.278, 10.174], [-1.534, 0.907, 10.229], [1.558, 6.279, 10.255], [3.114, 3.544, 10.332], [-3.09, 3.563, 10.31], [0.011, 3.618, 10.302], [-6.354, 3.382, 11.98], [-1.513, 6.581, 12.055], [-1.253, 1.009, 12.133], [1.327, 6.387, 12.142], [3.118, 3.27, 12.216], [-2.907, 3.37, 12.26], [-0.128, 3.737, 12.282], [-2.006, 5.112, 13.788], [1.198, 2.22, 13.733], [4.479, 4.597, 13.768], [-3.107, 1.287, 13.76], [-4.839, 3.03, 13.781], [1.837, 4.547, 13.791], [0.17, 6.188, 14.568], [-0.916, 1.507, 14.835], [-4.274, 5.243, 14.827], [3.083, 5.221, 15.917], [-1.613, 4.277, 16.092], [-6.239, 3.376, 15.878], [-3.572, 2.551, 15.919], [-2.101, 6.975, 15.984], [0.962, 3.429, 15.93], [-1.073, 1.644, 17.48], [0.442, 6.147, 17.309], [-4.158, 5.213, 17.434], [4.33, 4.782, 18.141], [-0.221, 3.913, 18.136], [-4.977, 2.966, 18.146], [-3.468, 1.163, 18.11], [-1.834, 5.702, 18.17], [1.281, 2.073, 18.135], [2.058, 4.308, 19.044], [-2.602, 3.424, 18.877], [-7.323, 2.563, 19.002]]}}, {"contact_face": "(101)", "contact_strains_percent": [3.5, -6.6], "area_angstrom2": 66.8, "formula": "Al113Cu20N72", "electron_barrier_eV": 2.14, "hole_barrier_eV": 3.47, "interface_energy_J_per_m2": 1.48, "rough_electron_barrier_at_the_opposite_face_eV": 2.49, "k_mesh": [4, 4, 1], "largest_force_eV_per_angstrom": 0.029, "relaxation_settled": true, "thickest_mixed_layer_angstrom": 0.0, "contact_atoms": 61, "contact_atoms_over_3.6_angstrom_from_the_semiconductors": 42, "structure_from_the_learned_potential": {"lattice_angstrom": [[-3.106, 5.38, 0.0], [-7.765, -8.069, 0.0], [1.31, 0.944, 36.421]], "species": ["Al", "Al", "Al", "Cu", "Cu", "Cu", "Al", "Al", "Al", "Al", "Al", "Al", "Cu", "Al", "Al", "Al", "Cu", "Cu", "Cu", "Cu", "Al", "Al", "Al", "Al", "Al", "Al", "Al", "Al", "N", "N", "N", "N", "N", "N", "N", "N", "Al", "Al", "Al", "Al", "Al", "Al", "Al", "Al", "N", "N", "N", "N", "N", "N", "N", "N", "Al", "Al", "Al", "Al", "Al", "Al", "Al", "Al", "N", "N", "N", "N", "N", "N", "N", "N", "Al", "Al", "Al", "Al", "Al", "Al", "Al", "Al", "N", "N", "N", "N", "N", "N", "N", "N", "Al", "Al", "Al", "Al", "Al", "Al", "Al", "Al", "N", "N", "N", "N", "N", "N", "N", "N", "Al", "Al", "Al", "Al", "Al", "Al", "Al", "Al", "N", "N", "N", "N", "N", "N", "N", "N", "Al", "Al", "Al", "Al", "Al", "Al", "Al", "Al", "N", "N", "N", "N", "N", "N", "N", "N", "Al", "Al", "Al", "Al", "Al", "Al", "Al", "Al", "N", "N", "N", "N", "N", "N", "N", "N", "Al", "Al", "Al", "Al", "Al", "Al", "Al", "Al", "N", "N", "N", "N", "N", "N", "N", "N", "Al", "Al", "Al", "Al", "Al", "Al", "Al", "Al", "Cu", "Cu", "Cu", "Al", "Al", "Al", "Al", "Al", "Al", "Cu", "Cu", "Cu", "Al", "Al", "Al", "Al", "Al", "Al", "Cu", "Cu", "Cu", "Al", "Al", "Al", "Al", "Al", "Al", "Cu", "Cu", "Cu", "Al", "Al", "Al"], "cartesian_positions_angstrom": [[-7.781, -0.546, -15.319], [-9.355, -5.154, -15.282], [-3.123, -1.465, -15.259], [-7.067, -6.264, -14.875], [-5.558, -1.765, -14.782], [-3.993, 2.761, -14.766], [-5.305, 0.681, -14.775], [-7.031, -3.77, -14.744], [-0.663, -0.149, -14.501], [-2.791, 1.037, -13.292], [-4.268, -3.356, -13.275], [-9.01, -2.431, -13.07], [-5.881, -5.297, -12.944], [-8.213, -5.38, -12.784], [-6.731, -0.572, -12.813], [-2.049, -1.59, -12.711], [-4.357, -0.952, -12.641], [-2.695, 3.603, -12.616], [-6.567, -2.973, -12.507], [-5.092, 1.384, -12.404], [-6.213, -5.353, -10.377], [-4.699, -2.654, -10.301], [-3.092, 5.318, -10.284], [-3.148, -0.04, -10.29], [-7.717, -2.68, -10.255], [-1.558, 2.678, -10.232], [-4.664, 2.683, -10.177], [-6.177, 0.039, -10.171], [-1.556, 0.852, -9.754], [-9.316, -1.792, -9.757], [-4.666, -4.458, -9.701], [-7.764, -4.484, -9.676], [-3.128, -1.807, -9.642], [-3.101, 3.561, -9.631], [-6.208, -1.758, -9.603], [-4.623, 0.902, -9.597], [-9.316, -1.786, -7.786], [-1.554, 0.879, -7.767], [-4.668, -4.471, -7.757], [-7.76, -4.486, -7.755], [-3.118, -1.796, -7.722], [-3.1, 3.583, -7.712], [-6.213, -1.787, -7.706], [-4.648, 0.898, -7.687], [-7.758, -8.063, -7.203], [-1.546, 2.67, -7.196], [-6.209, -5.384, -7.196], [-7.778, -2.691, -7.191], [-3.092, -0.004, -7.165], [-6.22, 0.014, -7.17], [-4.659, 2.698, -7.164], [-4.664, -2.692, -7.159], [-7.772, -2.692, -5.268], [-6.218, 0.004, -5.254], [-4.658, 2.694, -5.25], [-6.21, -5.382, -5.272], [-4.661, -2.692, -5.25], [-3.098, -0.001, -5.251], [-9.311, -5.386, -5.269], [0.006, 0.005, -5.271], [-9.319, -1.792, -4.69], [-4.664, -4.485, -4.683], [-3.107, -1.794, -4.682], [-7.764, -4.485, -4.696], [-6.219, -1.794, -4.692], [-4.657, 0.896, -4.69], [-3.099, 3.588, -4.698], [-1.547, 0.895, -4.688], [-9.318, -1.793, -2.781], [-4.659, -4.483, -2.781], [-3.106, -1.793, -2.781], [-7.765, -4.483, -2.781], [-6.212, -1.793, -2.781], [-4.659, 0.897, -2.781], [-3.106, 3.586, -2.781], [-1.553, 0.897, -2.781], [-7.765, -2.69, -2.193], [-6.212, 0.0, -2.193], [-4.659, 2.69, -2.193], [-6.212, -5.38, -2.193], [-4.659, -2.69, -2.193], [-3.106, 0.0, -2.193], [-9.318, -5.38, -2.193], [0.0, 0.0, -2.193], [-7.765, -2.69, -0.294], [-6.212, 0.0, -0.294], [-4.659, 2.69, -0.294], [-6.212, -5.38, -0.294], [-4.659, -2.69, -0.294], [-3.106, 0.0, -0.294], [-9.318, -5.38, -0.294], [0.0, 0.0, -0.294], [-9.318, -1.793, 0.294], [-4.659, -4.483, 0.294], [-3.106, -1.793, 0.294], [-7.765, -4.483, 0.294], [-6.212, -1.793, 0.294], [-4.659, 0.897, 0.294], [-3.106, 3.586, 0.294], [-1.553, 0.897, 0.294], [-9.318, -1.793, 2.193], [-4.659, -4.483, 2.193], [-3.106, -1.793, 2.193], [-7.765, -4.483, 2.193], [-6.212, -1.793, 2.193], [-4.659, 0.897, 2.193], [-3.106, 3.586, 2.193], [-1.553, 0.897, 2.193], [-7.765, -2.69, 2.781], [-6.212, 0.0, 2.781], [-4.659, 2.69, 2.781], [-6.212, -5.38, 2.781], [-4.659, -2.69, 2.781], [-3.106, 0.0, 2.781], [-9.318, -5.38, 2.781], [0.0, 0.0, 2.781], [-7.76, -2.689, 4.674], [-6.213, -0.002, 4.674], [-4.662, 2.688, 4.674], [-6.206, -5.378, 4.674], [-4.659, -2.691, 4.676], [-3.11, -0.002, 4.672], [-9.315, -5.378, 4.669], [0.002, 0.002, 4.671], [-9.313, -1.792, 5.279], [-4.654, -4.483, 5.296], [-3.112, -1.796, 5.285], [-7.759, -4.483, 5.279], [-6.21, -1.793, 5.296], [-4.666, 0.893, 5.283], [-3.107, 3.585, 5.267], [-1.557, 0.896, 5.266], [-1.563, 0.9, 7.144], [-3.106, 3.585, 7.146], [-3.116, -1.795, 7.172], [-4.67, 0.891, 7.169], [-9.31, -1.79, 7.162], [-7.756, -4.484, 7.164], [-4.649, -4.484, 7.186], [-6.211, -1.794, 7.188], [-0.005, 0.005, 7.739], [-4.661, 2.688, 7.764], [-3.114, 0.002, 7.771], [-9.314, -5.378, 7.759], [-7.762, -2.694, 7.794], [-6.2, -5.378, 7.792], [-4.665, -2.694, 7.824], [-6.211, -0.008, 7.841], [-0.016, 0.012, 9.599], [-4.65, 2.697, 9.63], [-3.118, 0.012, 9.648], [-9.312, -5.38, 9.637], [-7.775, -2.714, 9.674], [-6.188, -5.381, 9.671], [-4.663, -2.692, 9.714], [-6.204, -0.012, 9.743], [-3.086, 3.604, 10.212], [-9.33, -1.806, 10.237], [-1.572, 0.904, 10.239], [-3.103, -1.777, 10.251], [-4.643, 0.917, 10.299], [-7.758, -4.508, 10.274], [-6.24, -1.825, 10.37], [-4.648, -4.484, 10.366], [-9.659, -1.806, 12.104], [-3.198, 3.81, 12.102], [-4.604, 1.201, 12.195], [-2.779, -1.812, 12.119], [-1.467, 0.824, 12.162], [-7.645, -4.697, 12.181], [-6.43, -2.037, 12.267], [-4.637, -4.408, 12.291], [-5.984, -0.103, 13.707], [-9.084, -3.548, 13.713], [-3.198, -0.084, 13.734], [-4.484, -2.256, 14.12], [-2.746, 2.388, 14.203], [-8.581, -0.93, 14.279], [-1.934, -1.865, 15.282], [-6.406, -1.143, 15.77], [-7.96, -5.445, 15.297], [-1.803, 0.668, 15.648], [-6.555, 1.481, 15.663], [-8.058, -2.95, 15.832], [-4.284, 0.524, 15.913], [-5.824, -3.982, 16.085], [-2.718, 4.962, 15.836], [-2.736, 2.553, 17.25], [-4.265, -1.924, 17.333], [-8.932, -1.108, 17.364], [-8.268, -6.729, 17.597], [-5.193, 2.26, 17.578], [-6.75, -2.294, 17.824], [-1.854, -0.668, 17.914], [-6.581, 0.281, 18.074], [-8.132, -4.297, 18.011], [-10.253, -3.113, 19.267], [-4.012, 0.491, 19.091], [-5.608, -4.038, 19.226], [-7.059, -6.036, 19.617], [-3.929, 3.004, 19.558], [-5.449, -1.456, 19.621], [-1.729, 1.871, 19.9], [-3.243, -2.579, 19.93], [-7.909, -1.751, 20.035]]}, "structure_relaxed_in_r2scan": {"lattice_angstrom": [[-3.106, 5.38, 0.0], [-7.765, -8.069, 0.0], [1.33, 0.86, 36.408]], "species": ["Al", "Al", "Al", "Cu", "Cu", "Cu", "Al", "Al", "Al", "Al", "Al", "Al", "Cu", "Al", "Al", "Al", "Cu", "Cu", "Cu", "Cu", "Al", "Al", "Al", "Al", "Al", "Al", "Al", "Al", "N", "N", "N", "N", "N", "N", "N", "N", "Al", "Al", "Al", "Al", "Al", "Al", "Al", "Al", "N", "N", "N", "N", "N", "N", "N", "N", "Al", "Al", "Al", "Al", "Al", "Al", "Al", "Al", "N", "N", "N", "N", "N", "N", "N", "N", "Al", "Al", "Al", "Al", "Al", "Al", "Al", "Al", "N", "N", "N", "N", "N", "N", "N", "N", "Al", "Al", "Al", "Al", "Al", "Al", "Al", "Al", "N", "N", "N", "N", "N", "N", "N", "N", "Al", "Al", "Al", "Al", "Al", "Al", "Al", "Al", "N", "N", "N", "N", "N", "N", "N", "N", "Al", "Al", "Al", "Al", "Al", "Al", "Al", "Al", "N", "N", "N", "N", "N", "N", "N", "N", "Al", "Al", "Al", "Al", "Al", "Al", "Al", "Al", "N", "N", "N", "N", "N", "N", "N", "N", "Al", "Al", "Al", "Al", "Al", "Al", "Al", "Al", "N", "N", "N", "N", "N", "N", "N", "N", "Al", "Al", "Al", "Al", "Al", "Al", "Al", "Al", "Cu", "Cu", "Cu", "Al", "Al", "Al", "Al", "Al", "Al", "Cu", "Cu", "Cu", "Al", "Al", "Al", "Al", "Al", "Al", "Cu", "Cu", "Cu", "Al", "Al", "Al", "Al", "Al", "Al", "Cu", "Cu", "Cu", "Al", "Al", "Al"], "cartesian_positions_angstrom": [[-7.818, -0.513, -15.312], [-9.381, -5.068, -15.313], [-3.17, -1.432, -15.246], [-7.104, -6.23, -14.876], [-5.583, -1.716, -14.74], [-4.011, 2.819, -14.797], [-5.38, 0.752, -14.8], [-7.058, -3.729, -14.749], [-0.713, -0.102, -14.526], [-2.864, 1.038, -13.383], [-4.306, -3.314, -13.226], [-9.047, -2.417, -13.08], [-5.937, -5.267, -12.941], [-8.287, -5.381, -12.812], [-6.787, -0.524, -12.794], [-2.104, -1.538, -12.691], [-4.431, -0.929, -12.55], [-2.765, 3.628, -12.632], [-6.614, -2.927, -12.505], [-5.117, 1.455, -12.453], [-6.22, -5.347, -10.394], [-4.694, -2.652, -10.33], [-3.093, 5.304, -10.34], [-3.143, -0.059, -10.291], [-7.722, -2.676, -10.283], [-1.549, 2.678, -10.264], [-4.665, 2.663, -10.216], [-6.17, 0.039, -10.217], [-1.552, 0.85, -9.752], [-9.326, -1.792, -9.749], [-4.663, -4.458, -9.701], [-7.769, -4.48, -9.672], [-3.113, -1.821, -9.626], [-3.099, 3.55, -9.635], [-6.211, -1.754, -9.608], [-4.616, 0.888, -9.591], [-9.316, -1.79, -7.816], [-1.547, 0.875, -7.8], [-4.663, -4.474, -7.788], [-7.758, -4.486, -7.777], [-3.11, -1.805, -7.737], [-3.097, 3.575, -7.742], [-6.212, -1.787, -7.733], [-4.644, 0.892, -7.71], [-7.755, -8.07, -7.195], [-1.541, 2.667, -7.187], [-6.206, -5.385, -7.191], [-7.776, -2.691, -7.182], [-3.086, -0.008, -7.158], [-6.217, 0.012, -7.16], [-4.652, 2.691, -7.149], [-4.662, -2.694, -7.154], [-7.771, -2.692, -5.279], [-6.217, 0.002, -5.264], [-4.655, 2.69, -5.258], [-6.209, -5.384, -5.285], [-4.661, -2.695, -5.262], [-3.095, -0.003, -5.262], [-9.31, -5.389, -5.28], [0.007, 0.002, -5.284], [-9.318, -1.793, -4.682], [-4.663, -4.486, -4.674], [-3.106, -1.797, -4.674], [-7.762, -4.486, -4.687], [-6.216, -1.794, -4.681], [-4.655, 0.893, -4.679], [-3.097, 3.586, -4.686], [-1.545, 0.893, -4.678], [-9.318, -1.793, -2.781], [-4.659, -4.483, -2.781], [-3.106, -1.793, -2.781], [-7.765, -4.483, -2.781], [-6.212, -1.793, -2.781], [-4.659, 0.897, -2.781], [-3.106, 3.586, -2.781], [-1.553, 0.897, -2.781], [-7.765, -2.69, -2.193], [-6.212, 0.0, -2.193], [-4.659, 2.69, -2.193], [-6.212, -5.38, -2.193], [-4.659, -2.69, -2.193], [-3.106, 0.0, -2.193], [-9.318, -5.38, -2.193], [0.0, 0.0, -2.193], [-7.765, -2.69, -0.294], [-6.212, 0.0, -0.294], [-4.659, 2.69, -0.294], [-6.212, -5.38, -0.294], [-4.659, -2.69, -0.294], [-3.106, 0.0, -0.294], [-9.318, -5.38, -0.294], [0.0, 0.0, -0.294], [-9.318, -1.793, 0.294], [-4.659, -4.483, 0.294], [-3.106, -1.793, 0.294], [-7.765, -4.483, 0.294], [-6.212, -1.793, 0.294], [-4.659, 0.897, 0.294], [-3.106, 3.586, 0.294], [-1.553, 0.897, 0.294], [-9.318, -1.793, 2.193], [-4.659, -4.483, 2.193], [-3.106, -1.793, 2.193], [-7.765, -4.483, 2.193], [-6.212, -1.793, 2.193], [-4.659, 0.897, 2.193], [-3.106, 3.586, 2.193], [-1.553, 0.897, 2.193], [-7.765, -2.69, 2.781], [-6.212, 0.0, 2.781], [-4.659, 2.69, 2.781], [-6.212, -5.38, 2.781], [-4.659, -2.69, 2.781], [-3.106, 0.0, 2.781], [-9.318, -5.38, 2.781], [0.0, 0.0, 2.781], [-7.764, -2.689, 4.682], [-6.217, -0.003, 4.681], [-4.666, 2.687, 4.68], [-6.21, -5.379, 4.682], [-4.664, -2.692, 4.684], [-3.114, -0.003, 4.68], [-9.319, -5.378, 4.677], [-0.003, 0.001, 4.678], [-9.317, -1.792, 5.271], [-4.658, -4.484, 5.287], [-3.116, -1.797, 5.274], [-7.763, -4.483, 5.272], [-6.214, -1.793, 5.287], [-4.671, 0.893, 5.274], [-3.112, 3.585, 5.258], [-1.561, 0.896, 5.257], [-1.568, 0.9, 7.15], [-3.112, 3.586, 7.152], [-3.123, -1.798, 7.175], [-4.678, 0.889, 7.174], [-9.316, -1.79, 7.17], [-7.761, -4.483, 7.172], [-4.656, -4.487, 7.193], [-6.218, -1.796, 7.194], [-0.011, 0.006, 7.72], [-4.666, 2.688, 7.742], [-3.12, 0.0, 7.74], [-9.32, -5.376, 7.733], [-7.77, -2.693, 7.779], [-6.207, -5.378, 7.776], [-4.671, -2.697, 7.8], [-6.217, -0.01, 7.82], [-0.028, 0.013, 9.6], [-4.66, 2.695, 9.631], [-3.129, 0.009, 9.634], [-9.323, -5.377, 9.629], [-7.788, -2.716, 9.683], [-6.203, -5.38, 9.679], [-4.676, -2.698, 9.712], [-6.212, -0.019, 9.751], [-3.099, 3.605, 10.178], [-9.344, -1.804, 10.222], [-1.589, 0.904, 10.185], [-3.116, -1.778, 10.213], [-4.65, 0.912, 10.261], [-7.774, -4.511, 10.248], [-6.248, -1.831, 10.343], [-4.656, -4.488, 10.336], [-9.689, -1.794, 12.094], [-3.211, 3.792, 12.081], [-4.594, 1.208, 12.16], [-2.8, -1.811, 12.088], [-1.494, 0.847, 12.114], [-7.657, -4.7, 12.183], [-6.417, -2.08, 12.258], [-4.643, -4.393, 12.278], [-5.987, -0.113, 13.642], [-9.064, -3.493, 13.676], [-3.164, -0.054, 13.691], [-4.461, -2.248, 14.104], [-2.704, 2.427, 14.21], [-8.582, -0.925, 14.279], [-1.893, -1.808, 15.263], [-6.368, -1.079, 15.751], [-7.935, -5.378, 15.23], [-1.72, 0.706, 15.596], [-6.476, 1.501, 15.64], [-7.993, -2.907, 15.8], [-4.186, 0.493, 15.924], [-5.771, -3.979, 16.053], [-2.645, 4.969, 15.831], [-2.688, 2.552, 17.208], [-4.221, -1.936, 17.342], [-8.885, -1.057, 17.319], [-8.212, -6.737, 17.561], [-5.125, 2.256, 17.547], [-6.7, -2.269, 17.781], [-1.825, -0.651, 17.878], [-6.544, 0.307, 18.11], [-8.072, -4.289, 17.944], [-10.234, -3.125, 19.24], [-3.972, 0.451, 19.089], [-5.591, -4.03, 19.208], [-7.031, -6.036, 19.568], [-3.919, 2.995, 19.533], [-5.43, -1.471, 19.625], [-1.705, 1.854, 19.889], [-3.232, -2.631, 19.92], [-7.886, -1.774, 19.988]]}}, {"contact_face": "(110)", "contact_strains_percent": [-2.9, -4.8], "area_angstrom2": 75.2, "formula": "Al125Cu25N81", "electron_barrier_eV": 1.89, "hole_barrier_eV": 3.71, "interface_energy_J_per_m2": 1.49, "rough_electron_barrier_at_the_opposite_face_eV": 2.5, "k_mesh": [4, 4, 1], "largest_force_eV_per_angstrom": 0.06, "relaxation_settled": true, "thickest_mixed_layer_angstrom": 0.0, "contact_atoms": 69, "contact_atoms_over_3.6_angstrom_from_the_semiconductors": 46, "structure_from_the_learned_potential": {"lattice_angstrom": [[9.318, 0.0, 0.0], [4.659, 8.069, 0.0], [-1.018, -1.523, 35.43]], "species": ["Al", "Al", "Al", "Al", "Al", "Al", "Al", "Al", "Al", "Al", "Al", "Al", "Cu", "Cu", "Cu", "Al", "Cu", "Cu", "Cu", "Al", "Cu", "Al", "Cu", "Cu", "Al", "Al", "Al", "Al", "Al", "Al", "Al", "Al", "Al", "N", "N", "N", "N", "N", "N", "N", "N", "N", "Al", "Al", "Al", "Al", "Al", "Al", "Al", "Al", "Al", "N", "N", "N", "N", "N", "N", "N", "N", "N", "Al", "Al", "Al", "Al", "Al", "Al", "Al", "Al", "Al", "N", "N", "N", "N", "N", "N", "N", "N", "N", "Al", "Al", "Al", "Al", "Al", "Al", "Al", "Al", "Al", "N", "N", "N", "N", "N", "N", "N", "N", "N", "Al", "Al", "Al", "Al", "Al", "Al", "Al", "Al", "Al", "N", "N", "N", "N", "N", "N", "N", "N", "N", "Al", "Al", "Al", "Al", "Al", "Al", "Al", "Al", "Al", "N", "N", "N", "N", "N", "N", "N", "N", "N", "Al", "Al", "Al", "Al", "Al", "Al", "Al", "Al", "Al", "N", "N", "N", "N", "N", "N", "N", "N", "N", "Al", "Al", "Al", "Al", "Al", "Al", "Al", "Al", "Al", "N", "N", "N", "N", "N", "N", "N", "N", "N", "Al", "Al", "Al", "Al", "Al", "Al", "Al", "Al", "Al", "N", "N", "N", "N", "N", "N", "N", "N", "N", "Al", "Al", "Al", "Al", "Al", "Al", "Al", "Al", "Al", "Cu", "Cu", "Cu", "Cu", "Cu", "Cu", "Cu", "Cu", "Al", "Al", "Al", "Al", "Al", "Al", "Al", "Al", "Al", "Al", "Al", "Al", "Al", "Al", "Al", "Al", "Cu", "Cu", "Cu", "Cu", "Cu", "Cu", "Cu", "Cu", "Al", "Al", "Al", "Al"], "cartesian_positions_angstrom": [[3.244, 1.885, -15.089], [10.168, 3.239, -15.038], [7.865, 7.236, -15.084], [5.583, 3.251, -15.058], [5.521, 5.928, -15.03], [7.863, 1.866, -15.036], [10.254, 5.966, -14.972], [12.569, 7.292, -14.955], [7.878, 4.582, -13.774], [0.803, 0.502, -13.722], [3.195, 4.767, -13.576], [5.705, 0.433, -13.592], [2.044, 2.562, -12.922], [3.218, 0.533, -12.943], [10.202, 4.592, -12.78], [4.375, 2.56, -12.8], [5.566, 4.6, -12.741], [6.734, 2.567, -12.737], [9.049, 6.59, -12.777], [6.738, 6.615, -12.609], [4.405, 6.622, -12.447], [9.068, 2.582, -12.6], [11.364, 6.594, -12.365], [7.899, 0.562, -12.393], [1.567, 2.707, -10.343], [7.789, 8.071, -10.348], [9.342, 5.392, -10.345], [12.432, 5.42, -10.269], [13.962, 8.057, -10.237], [10.907, 8.055, -10.254], [6.164, 5.366, -10.194], [7.726, 2.653, -10.188], [4.69, 2.708, -10.159], [1.56, 0.898, -9.745], [3.106, 3.62, -9.713], [9.304, 3.588, -9.717], [7.763, 6.262, -9.718], [4.686, 0.881, -9.711], [10.868, 6.273, -9.642], [4.646, 6.279, -9.595], [7.763, 0.881, -9.592], [6.226, 3.596, -9.6], [1.557, 0.899, -7.783], [9.318, 3.59, -7.765], [3.097, 3.599, -7.756], [7.768, 6.275, -7.766], [4.663, 0.884, -7.754], [10.868, 6.274, -7.722], [4.654, 6.28, -7.692], [7.767, 0.89, -7.688], [6.22, 3.592, -7.689], [10.871, 2.689, -7.208], [3.105, -0.0, -7.207], [4.65, 2.685, -7.201], [9.312, 5.376, -7.186], [7.776, 2.692, -7.166], [0.016, 0.008, -7.165], [6.22, 5.388, -7.167], [10.864, 8.066, -7.162], [12.418, 5.376, -7.161], [0.01, 0.004, -5.253], [10.871, 2.688, -5.277], [12.421, 5.376, -5.251], [7.764, 8.069, -5.276], [4.653, 2.686, -5.268], [6.218, 5.385, -5.254], [10.866, 8.068, -5.251], [7.772, 2.692, -5.253], [9.315, 5.378, -5.266], [7.766, 0.895, -4.689], [9.323, 3.586, -4.689], [10.867, 6.274, -4.686], [1.559, 0.9, -4.69], [3.104, 3.582, -4.692], [4.659, 6.276, -4.688], [4.654, 0.896, -4.692], [6.209, 3.585, -4.696], [7.768, 6.28, -4.688], [7.765, 0.897, -2.781], [9.318, 3.586, -2.781], [10.871, 6.276, -2.781], [1.553, 0.897, -2.781], [3.106, 3.586, -2.781], [4.659, 6.276, -2.781], [4.659, 0.897, -2.781], [6.212, 3.586, -2.781], [7.765, 6.276, -2.781], [0.0, 0.0, -2.193], [10.871, 2.69, -2.193], [12.424, 5.38, -2.193], [7.765, 8.069, -2.193], [4.659, 2.69, -2.193], [6.212, 5.38, -2.193], [10.871, 8.069, -2.193], [7.765, 2.69, -2.193], [9.318, 5.38, -2.193], [0.0, 0.0, -0.294], [10.871, 2.69, -0.294], [12.424, 5.38, -0.294], [7.765, 8.069, -0.294], [4.659, 2.69, -0.294], [6.212, 5.38, -0.294], [10.871, 8.069, -0.294], [7.765, 2.69, -0.294], [9.318, 5.38, -0.294], [7.765, 0.897, 0.294], [9.318, 3.586, 0.294], [10.871, 6.276, 0.294], [1.553, 0.897, 0.294], [3.106, 3.586, 0.294], [4.659, 6.276, 0.294], [4.659, 0.897, 0.294], [6.212, 3.586, 0.294], [7.765, 6.276, 0.294], [7.765, 0.897, 2.193], [9.318, 3.586, 2.193], [10.871, 6.276, 2.193], [1.553, 0.897, 2.193], [3.106, 3.586, 2.193], [4.659, 6.276, 2.193], [4.659, 0.897, 2.193], [6.212, 3.586, 2.193], [7.765, 6.276, 2.193], [0.0, 0.0, 2.781], [10.871, 2.69, 2.781], [12.424, 5.38, 2.781], [7.765, 8.069, 2.781], [4.659, 2.69, 2.781], [6.212, 5.38, 2.781], [10.871, 8.069, 2.781], [7.765, 2.69, 2.781], [9.318, 5.38, 2.781], [-0.001, -0.0, 4.67], [10.873, 2.691, 4.67], [12.426, 5.379, 4.67], [7.766, 8.067, 4.67], [4.66, 2.691, 4.67], [6.214, 5.38, 4.669], [10.872, 8.07, 4.671], [7.764, 2.688, 4.67], [9.317, 5.38, 4.67], [7.764, 0.895, 5.29], [9.317, 3.586, 5.276], [10.872, 6.274, 5.28], [1.552, 0.895, 5.275], [3.108, 3.587, 5.288], [4.662, 6.274, 5.284], [4.658, 0.897, 5.28], [6.212, 3.589, 5.284], [7.763, 6.274, 5.293], [7.762, 0.894, 7.175], [9.314, 3.586, 7.152], [3.111, 3.589, 7.172], [4.658, 0.898, 7.157], [4.664, 6.274, 7.164], [1.55, 0.894, 7.152], [6.214, 3.592, 7.163], [7.761, 6.273, 7.18], [10.872, 6.274, 7.158], [7.762, 2.697, 7.787], [4.665, 8.062, 7.787], [10.857, 8.06, 7.785], [1.549, 2.687, 7.768], [4.67, 2.69, 7.796], [7.764, 8.075, 7.784], [9.324, 5.375, 7.786], [3.113, 5.389, 7.798], [6.204, 5.375, 7.825], [7.762, 2.695, 9.66], [13.982, 8.063, 9.66], [6.196, -0.01, 9.654], [1.539, 2.68, 9.629], [4.685, 2.698, 9.668], [7.754, 8.089, 9.65], [3.128, 5.398, 9.672], [9.333, 5.36, 9.652], [6.199, 5.369, 9.713], [7.744, 0.883, 10.202], [1.553, 0.905, 10.291], [6.223, 3.581, 10.372], [9.326, 3.581, 10.289], [10.874, 6.266, 10.306], [4.65, 0.903, 10.297], [4.663, 6.286, 10.372], [3.102, 3.584, 10.207], [7.777, 6.281, 10.237], [6.453, 3.387, 12.309], [7.861, 0.949, 12.08], [1.362, 0.939, 12.224], [9.251, 3.398, 12.216], [10.91, 6.207, 12.189], [4.587, 0.968, 12.176], [4.618, 6.577, 12.308], [3.006, 3.517, 12.039], [7.858, 6.324, 12.073], [1.694, 2.796, 13.853], [6.562, 7.204, 13.807], [6.209, 1.328, 13.904], [7.972, 4.764, 13.815], [4.5, 2.968, 13.778], [3.254, 5.095, 13.774], [9.314, 7.177, 13.754], [12.08, 7.412, 13.917], [10.271, 5.049, 14.724], [5.628, 5.05, 14.58], [8.687, 1.5, 14.552], [3.266, 1.005, 14.696], [0.99, -0.284, 16.068], [3.333, 3.705, 15.923], [5.76, -0.26, 15.946], [8.016, 3.73, 16.095], [10.415, 2.439, 16.265], [12.735, 6.377, 16.058], [5.705, 2.46, 16.048], [8.024, 6.447, 15.863], [8.058, 1.073, 17.319], [10.353, 5.089, 17.386], [3.364, 1.038, 17.348], [5.683, 5.075, 17.3], [9.195, 3.09, 18.311], [11.52, 7.104, 18.158], [4.506, 3.055, 18.191], [6.874, 7.091, 18.17], [1.044, 1.044, 18.294], [3.354, 5.067, 18.196], [5.693, 1.035, 18.167], [8.029, 5.106, 18.182], [2.21, 3.095, 19.142], [4.513, 7.074, 19.027], [6.845, 3.075, 19.001], [9.214, 7.083, 19.105]]}, "structure_relaxed_in_r2scan": {"lattice_angstrom": [[9.318, 0.0, 0.0], [4.659, 8.069, 0.0], [-0.991, -1.434, 35.486]], "species": ["Al", "Al", "Al", "Al", "Al", "Al", "Al", "Al", "Al", "Al", "Al", "Al", "Cu", "Cu", "Cu", "Al", "Cu", "Cu", "Cu", "Al", "Cu", "Al", "Cu", "Cu", "Al", "Al", "Al", "Al", "Al", "Al", "Al", "Al", "Al", "N", "N", "N", "N", "N", "N", "N", "N", "N", "Al", "Al", "Al", "Al", "Al", "Al", "Al", "Al", "Al", "N", "N", "N", "N", "N", "N", "N", "N", "N", "Al", "Al", "Al", "Al", "Al", "Al", "Al", "Al", "Al", "N", "N", "N", "N", "N", "N", "N", "N", "N", "Al", "Al", "Al", "Al", "Al", "Al", "Al", "Al", "Al", "N", "N", "N", "N", "N", "N", "N", "N", "N", "Al", "Al", "Al", "Al", "Al", "Al", "Al", "Al", "Al", "N", "N", "N", "N", "N", "N", "N", "N", "N", "Al", "Al", "Al", "Al", "Al", "Al", "Al", "Al", "Al", "N", "N", "N", "N", "N", "N", "N", "N", "N", "Al", "Al", "Al", "Al", "Al", "Al", "Al", "Al", "Al", "N", "N", "N", "N", "N", "N", "N", "N", "N", "Al", "Al", "Al", "Al", "Al", "Al", "Al", "Al", "Al", "N", "N", "N", "N", "N", "N", "N", "N", "N", "Al", "Al", "Al", "Al", "Al", "Al", "Al", "Al", "Al", "N", "N", "N", "N", "N", "N", "N", "N", "N", "Al", "Al", "Al", "Al", "Al", "Al", "Al", "Al", "Al", "Cu", "Cu", "Cu", "Cu", "Cu", "Cu", "Cu", "Cu", "Al", "Al", "Al", "Al", "Al", "Al", "Al", "Al", "Al", "Al", "Al", "Al", "Al", "Al", "Al", "Al", "Cu", "Cu", "Cu", "Cu", "Cu", "Cu", "Cu", "Cu", "Al", "Al", "Al", "Al"], "cartesian_positions_angstrom": [[3.238, 1.833, -15.086], [10.19, 3.181, -15.029], [7.867, 7.182, -15.096], [5.58, 3.176, -15.06], [5.528, 5.862, -15.052], [7.895, 1.821, -15.055], [10.246, 5.883, -14.99], [12.558, 7.219, -15.002], [7.881, 4.516, -13.779], [0.842, 0.461, -13.809], [3.196, 4.672, -13.625], [5.654, 0.402, -13.69], [2.05, 2.505, -12.905], [3.214, 0.47, -12.944], [10.207, 4.541, -12.77], [4.38, 2.496, -12.733], [5.572, 4.546, -12.74], [6.743, 2.509, -12.761], [9.053, 6.525, -12.816], [6.737, 6.562, -12.589], [4.401, 6.567, -12.544], [9.078, 2.509, -12.574], [11.362, 6.552, -12.376], [7.908, 0.481, -12.615], [1.571, 2.704, -10.369], [7.786, 8.08, -10.376], [9.356, 5.395, -10.379], [12.431, 5.429, -10.3], [13.94, 8.049, -10.311], [10.92, 8.053, -10.298], [6.162, 5.371, -10.218], [7.726, 2.66, -10.212], [4.695, 2.718, -10.18], [1.548, 0.891, -9.741], [3.107, 3.621, -9.698], [9.306, 3.59, -9.711], [7.768, 6.266, -9.719], [4.691, 0.886, -9.708], [10.869, 6.278, -9.635], [4.646, 6.282, -9.597], [7.764, 0.887, -9.605], [6.228, 3.601, -9.59], [1.55, 0.896, -7.818], [9.318, 3.592, -7.792], [3.096, 3.602, -7.78], [7.769, 6.277, -7.797], [4.666, 0.885, -7.785], [10.869, 6.278, -7.749], [4.652, 6.286, -7.722], [7.768, 0.891, -7.725], [6.221, 3.596, -7.707], [10.869, 2.688, -7.2], [3.104, 0.002, -7.202], [4.649, 2.686, -7.189], [9.312, 5.379, -7.178], [7.776, 2.693, -7.157], [0.012, 0.011, -7.155], [6.219, 5.394, -7.157], [10.865, 8.07, -7.154], [12.418, 5.379, -7.151], [0.008, 0.007, -5.264], [10.87, 2.689, -5.289], [12.42, 5.378, -5.261], [7.763, 8.072, -5.29], [4.652, 2.688, -5.278], [6.216, 5.388, -5.264], [10.866, 8.07, -5.262], [7.772, 2.692, -5.264], [9.314, 5.38, -5.277], [7.765, 0.897, -4.676], [9.322, 3.589, -4.679], [10.867, 6.276, -4.676], [1.559, 0.901, -4.68], [3.103, 3.584, -4.681], [4.658, 6.279, -4.676], [4.654, 0.898, -4.681], [6.209, 3.587, -4.685], [7.768, 6.282, -4.679], [7.765, 0.897, -2.781], [9.318, 3.586, -2.781], [10.871, 6.276, -2.781], [1.553, 0.897, -2.781], [3.106, 3.586, -2.781], [4.659, 6.276, -2.781], [4.659, 0.897, -2.781], [6.212, 3.586, -2.781], [7.765, 6.276, -2.781], [0.0, 0.0, -2.193], [10.871, 2.69, -2.193], [12.424, 5.38, -2.193], [7.765, 8.069, -2.193], [4.659, 2.69, -2.193], [6.212, 5.38, -2.193], [10.871, 8.069, -2.193], [7.765, 2.69, -2.193], [9.318, 5.38, -2.193], [0.0, 0.0, -0.294], [10.871, 2.69, -0.294], [12.424, 5.38, -0.294], [7.765, 8.069, -0.294], [4.659, 2.69, -0.294], [6.212, 5.38, -0.294], [10.871, 8.069, -0.294], [7.765, 2.69, -0.294], [9.318, 5.38, -0.294], [7.765, 0.897, 0.294], [9.318, 3.586, 0.294], [10.871, 6.276, 0.294], [1.553, 0.897, 0.294], [3.106, 3.586, 0.294], [4.659, 6.276, 0.294], [4.659, 0.897, 0.294], [6.212, 3.586, 0.294], [7.765, 6.276, 0.294], [7.765, 0.897, 2.193], [9.318, 3.586, 2.193], [10.871, 6.276, 2.193], [1.553, 0.897, 2.193], [3.106, 3.586, 2.193], [4.659, 6.276, 2.193], [4.659, 0.897, 2.193], [6.212, 3.586, 2.193], [7.765, 6.276, 2.193], [0.0, 0.0, 2.781], [10.871, 2.69, 2.781], [12.424, 5.38, 2.781], [7.765, 8.069, 2.781], [4.659, 2.69, 2.781], [6.212, 5.38, 2.781], [10.871, 8.069, 2.781], [7.765, 2.69, 2.781], [9.318, 5.38, 2.781], [-0.003, -0.002, 4.679], [10.872, 2.69, 4.681], [12.425, 5.378, 4.678], [7.764, 8.067, 4.681], [4.659, 2.691, 4.678], [6.212, 5.38, 4.676], [10.872, 8.07, 4.68], [7.762, 2.687, 4.679], [9.316, 5.379, 4.68], [7.764, 0.896, 5.281], [9.314, 3.584, 5.263], [10.872, 6.275, 5.269], [1.549, 0.894, 5.263], [3.11, 3.589, 5.277], [4.661, 6.273, 5.273], [4.659, 0.898, 5.269], [6.212, 3.59, 5.272], [7.761, 6.273, 5.28], [7.76, 0.892, 7.187], [9.31, 3.582, 7.156], [3.115, 3.591, 7.18], [4.661, 0.899, 7.166], [4.662, 6.274, 7.17], [1.546, 0.891, 7.156], [6.213, 3.59, 7.169], [7.756, 6.27, 7.183], [10.875, 6.274, 7.165], [7.757, 2.693, 7.768], [4.66, 8.059, 7.768], [10.859, 8.06, 7.766], [1.55, 2.687, 7.723], [4.673, 2.692, 7.773], [7.763, 8.074, 7.743], [9.322, 5.374, 7.746], [3.114, 5.39, 7.778], [6.199, 5.372, 7.804], [7.757, 2.687, 9.675], [13.974, 8.062, 9.677], [6.198, -0.011, 9.668], [1.539, 2.679, 9.604], [4.69, 2.701, 9.676], [7.751, 8.094, 9.628], [3.132, 5.399, 9.684], [9.33, 5.355, 9.63], [6.187, 5.365, 9.727], [7.741, 0.88, 10.198], [1.551, 0.908, 10.22], [6.226, 3.581, 10.367], [9.328, 3.577, 10.218], [10.871, 6.258, 10.259], [4.651, 0.905, 10.241], [4.662, 6.29, 10.373], [3.099, 3.582, 10.166], [7.772, 6.28, 10.177], [6.527, 3.371, 12.336], [7.925, 0.988, 12.112], [1.407, 0.949, 12.179], [9.254, 3.412, 12.161], [10.821, 6.074, 12.15], [4.433, 0.978, 12.132], [4.624, 6.652, 12.34], [2.967, 3.456, 12.015], [7.931, 6.383, 12.008], [1.638, 2.818, 13.867], [6.659, 7.218, 13.785], [6.105, 1.275, 13.839], [8.05, 4.867, 13.788], [4.526, 3.006, 13.747], [3.277, 5.08, 13.731], [9.33, 7.204, 13.731], [11.948, 7.342, 13.844], [10.324, 5.106, 14.772], [5.671, 5.073, 14.503], [8.369, 1.275, 14.875], [3.283, 1.051, 14.711], [1.048, -0.275, 16.087], [3.34, 3.72, 15.906], [5.761, -0.242, 15.96], [8.045, 3.778, 16.113], [10.379, 2.409, 16.234], [12.749, 6.418, 16.023], [5.734, 2.46, 16.01], [8.046, 6.47, 15.865], [8.082, 1.092, 17.534], [10.365, 5.105, 17.421], [3.383, 1.054, 17.362], [5.708, 5.093, 17.263], [9.225, 3.109, 18.337], [11.538, 7.115, 18.183], [4.538, 3.077, 18.184], [6.891, 7.102, 18.189], [1.086, 1.067, 18.321], [3.388, 5.088, 18.185], [5.708, 1.064, 18.18], [8.034, 5.112, 18.227], [2.242, 3.108, 19.14], [4.552, 7.088, 19.02], [6.864, 3.097, 19.05], [9.229, 7.117, 19.091]]}}], "notes_on_the_results": {"notes": ["the search could add or remove atoms at the chemical potentials given, as if from a reservoir, and the interface energy includes what that gained; had the two crystals been their only source, with pure elements left over, the same cells would give 1.53 J/m², or less if those elements reacted in turn"]}, "run_times": ["structure search with the learned potential PET-MAD, 3 runs (178 to 231 atoms): 979 to 1,462 s each on 16 vCPUs (AMD EPYC).", "r²SCAN relaxation in our DFT code, 3 runs (178 to 231 atoms): 285 to 524 s each on 16 vCPUs (AMD EPYC, Intel Xeon).", "r²SCAN single point in our DFT code (178 atoms): 519 s on 16 vCPUs (AMD EPYC).", "r²SCAN single point in our DFT code, 2 runs (205 to 231 atoms): 280 to 285 s each on 16 vCPUs (AMD EPYC, Intel Xeon)."]}